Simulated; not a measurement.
{"material": "amorphous Ta₀.₆Dy₀.₄O₂.₁ on 4H-SiC", "family": "amorphous insulators on GaN and silicon carbide", "design": {"channel": "4H-SiC", "host": "Ta", "guest": "Dy", "share": 0.4, "nitrogen": 0}, "what": "one periodic stack of amorphous Ta₀.₆Dy₀.₄O₂.₁ and 4H-SiC(0001), with two interfaces", "formula": "Dy12Ta18C120H24O75Si120", "method": "Quenched from the melt with the learned potential PET-MAD, and partly relaxed in r²SCAN (our DFT code) with the channel's inner planes held. The barriers use this stack's line-up, HSE06 edges for the channel, and dielectric-dependent PBE0 edges for the vibrating glass. The channel is two mirrored halves, whose backs are capped with hydrogen and face each other across a gap.", "check_against_measurements": {"summary": "Barriers for holes were compared with 18 photoemission values from three groups, mostly of simple oxides on GaN. A change of insulator within one group's values was 0.63 eV off, against 1.03 eV for predicting no change, but among the metal oxides alone it was hardly better than predicting no change. Barriers for electrons failed the same check (1.6 eV off, no better than no change), and oxynitrides, the interface's own dipole and the other properties are unchecked.", "properties": {"barrier for holes": {"bar": "missed, with an error in a change of 0.63 eV, where 0.5 was allowed and predicting no change gives 1.03", "least_change_taken_as_resolved": "0.65 eV"}}, "failed": {"barrier for electrons": "an error in a change of 1.63 eV, against a bar of 0.50 and 1.60 for predicting no change"}}, "known_limit": "Against 12 measured cases on GaN and SiC, ten of this method's conduction edges were within about 0.8 eV, as often high as low. MgO's was about 3 eV too low, and that of an oxide of Al and Ti 1.5 eV too high. So a change in the barrier for electrons between insulators was no better than predicting none. Where our DFT code holds a lanthanide's 4f shell in the core, it uses pslibrary's PAW files with an added f projector. That projector was set by agreement with VASP, so a repeat in VASP isn't wholly independent.", "caveats": ["The learned potential treated Dy as Y. DFT has Dy with its 4f shell in the core, so the edges leave out any 4f levels.", "By our own rule, a cell is partly crystallised if its cations' strongest Bragg peak is over half a perfect crystal's. Glassy ones have 0.15 to 0.4 of it, and some lie between.", "The hybrid's gaps of these glasses can miss those of real films by about 2 eV either way. Silica's is 9.9 eV against a measured 8.9 (Afanas'ev and Stesmans, 2000), and MgO's barriers on GaN are 2.3 eV for holes and 0.1 for electrons, against a measured 1.2 and 2.8 (Supardan and colleagues, 2019)."], "quench_ps": 13.8, "partly_crystallised": false, "strongest_bragg_peak_of_the_cations": 0.346, "barriers_ev": {"electrons": 0.072, "holes": 2.747}, "r2scan_gap_at_one_k_point_ev": 2.209, "largest_force_left_ev_angstrom": 0.091, "structure_from_learned_potential": {"lattice_angstrom": [[9.228, 5.328, 0.0], [-9.228, 5.328, 0.0], [0.0, 0.0, 44.664]], "sites_fractional": [["Si", 0.0042, 0.5066, 0.6137], ["Si", 0.169, 0.8358, 0.6132], ["Si", 0.9993, 0.0029, 0.6158], ["Si", 0.1644, 0.3346, 0.6147], ["Si", 0.335, 0.6718, 0.6126], ["Si", 0.331, 0.1685, 0.6139], ["Si", 0.4993, 0.5033, 0.6144], ["Si", 0.6638, 0.8424, 0.6139], ["Si", 0.4986, 0.0052, 0.6104], ["Si", 0.6701, 0.3378, 0.6163], ["Si", 0.8325, 0.6684, 0.6166], ["Si", 0.8327, 0.1681, 0.6134], ["C", 0.1682, 0.6701, 0.5987], ["C", 0.3311, 0.0034, 0.5986], ["C", 0.1645, 0.1687, 0.6], ["C", 0.3319, 0.5013, 0.6002], ["C", 0.4995, 0.8374, 0.5983], ["C", 0.5012, 0.336, 0.601], ["C", 0.6668, 0.6725, 0.6013], ["C", 0.8338, 0.0021, 0.5999], ["C", 0.6685, 0.1718, 0.5995], ["C", 0.8352, 0.5044, 0.6008], ["C", 0.9995, 0.8353, 0.6014], ["C", 0.9998, 0.3368, 0.6002], ["Si", 0.1666, 0.6671, 0.5569], ["Si", 0.3324, 0.0006, 0.5568], ["Si", 0.166, 0.1669, 0.5576], ["Si", 0.3328, 0.4996, 0.5576], ["Si", 0.5001, 0.8336, 0.5566], ["Si", 0.5004, 0.3338, 0.558], ["Si", 0.667, 0.6679, 0.5581], ["Si", 0.8336, 0.0, 0.5575], ["Si", 0.6675, 0.1684, 0.5572], ["Si", 0.8335, 0.5009, 0.558], ["Si", 0.9994, 0.8335, 0.5582], ["Si", 1.0, 0.3339, 0.5575], ["C", 0.1667, 0.5, 0.5432], ["C", 0.3333, 0.8333, 0.5432], ["C", 0.1667, 1.0, 0.5432], ["C", 0.3333, 0.3333, 0.5432], ["C", 0.5, 0.6667, 0.5432], ["C", 0.5, 0.1667, 0.5432], ["C", 0.6667, 0.5, 0.5432], ["C", 0.8333, 0.8333, 0.5432], ["C", 0.6667, 1.0, 0.5432], ["C", 0.8333, 0.3333, 0.5432], ["C", 0.0, 0.6667, 0.5432], ["C", 0.0, 0.1667, 0.5432], ["Si", 0.1667, 0.5, 0.5008], ["Si", 0.3333, 0.8333, 0.5008], ["Si", 0.1667, 1.0, 0.5008], ["Si", 0.3333, 0.3333, 0.5008], ["Si", 0.5, 0.6667, 0.5008], ["Si", 0.5, 0.1667, 0.5008], ["Si", 0.6667, 0.5, 0.5008], ["Si", 0.8333, 0.8333, 0.5008], ["Si", 0.6667, 1.0, 0.5008], ["Si", 0.8333, 0.3333, 0.5008], ["Si", 0.0, 0.6667, 0.5008], ["Si", 0.0, 0.1667, 0.5008], ["C", 0.1667, 0.6667, 0.4867], ["C", 0.3333, 0.0, 0.4867], ["C", 0.1667, 0.1667, 0.4867], ["C", 0.3333, 0.5, 0.4867], ["C", 0.5, 0.8333, 0.4867], ["C", 0.5, 0.3333, 0.4867], ["C", 0.6667, 0.6667, 0.4867], ["C", 0.8333, 0.0, 0.4867], ["C", 0.6667, 0.1667, 0.4867], ["C", 0.8333, 0.5, 0.4867], ["C", 0.0, 0.8333, 0.4867], ["C", 0.0, 0.3333, 0.4867], ["Si", 0.1667, 0.6667, 0.4444], ["Si", 0.3333, 0.0, 0.4444], ["Si", 0.1667, 0.1667, 0.4444], ["Si", 0.3333, 0.5, 0.4444], ["Si", 0.5, 0.8333, 0.4444], ["Si", 0.5, 0.3333, 0.4444], ["Si", 0.6667, 0.6667, 0.4444], ["Si", 0.8333, 0.0, 0.4444], ["Si", 0.6667, 0.1667, 0.4444], ["Si", 0.8333, 0.5, 0.4444], ["Si", 0.0, 0.8333, 0.4444], ["Si", 0.0, 0.3333, 0.4444], ["C", 1.0, 0.5, 0.4305], ["C", 0.1667, 0.8333, 0.4305], ["C", 0.0, 0.0, 0.4305], ["C", 0.1667, 0.3333, 0.4305], ["C", 0.3333, 0.6667, 0.4305], ["C", 0.3333, 0.1667, 0.4305], ["C", 0.5, 0.5, 0.4305], ["C", 0.6667, 0.8333, 0.4305], ["C", 0.5, 1.0, 0.4305], ["C", 0.6667, 0.3333, 0.4305], ["C", 0.8333, 0.6667, 0.4305], ["C", 0.8333, 0.1667, 0.4305], ["Si", 1.0, 0.5, 0.3881], ["Si", 0.1667, 0.8333, 0.3881], ["Si", 0.0, 0.0, 0.3881], ["Si", 0.1667, 0.3333, 0.3881], ["Si", 0.3333, 0.6667, 0.3881], ["Si", 0.3333, 0.1667, 0.3881], ["Si", 0.5, 0.5, 0.3881], ["Si", 0.6667, 0.8333, 0.3881], ["Si", 0.5, 1.0, 0.3881], ["Si", 0.6667, 0.3333, 0.3881], ["Si", 0.8333, 0.6667, 0.3881], ["Si", 0.8333, 0.1667, 0.3881], ["C", 0.1667, 0.6667, 0.3739], ["C", 0.3333, 0.0, 0.3739], ["C", 0.1667, 0.1667, 0.3739], ["C", 0.3333, 0.5, 0.3739], ["C", 0.5, 0.8333, 0.3739], ["C", 0.5, 0.3333, 0.3739], ["C", 0.6667, 0.6667, 0.3739], ["C", 0.8333, 0.0, 0.3739], ["C", 0.6667, 0.1667, 0.3739], ["C", 0.8333, 0.5, 0.3739], ["C", 0.0, 0.8333, 0.3739], ["C", 0.0, 0.3333, 0.3739], ["H", 0.1667, 0.6667, 0.35], ["H", 0.3333, 0.0, 0.35], ["H", 0.1667, 0.1667, 0.35], ["H", 0.3333, 0.5, 0.35], ["H", 0.5, 0.8333, 0.35], ["H", 0.5, 0.3333, 0.35], ["H", 0.6667, 0.6667, 0.35], ["H", 0.8333, 0.0, 0.35], ["H", 0.6667, 0.1667, 0.35], ["H", 0.8333, 0.5, 0.35], ["H", 0.0, 0.8333, 0.35], ["H", 0.0, 0.3333, 0.35], ["Si", 0.0024, 0.5012, 0.0013], ["Si", 0.1661, 0.829, 0.9997], ["Si", 0.0024, 0.0005, 0.9995], ["Si", 0.1654, 0.33, 0.9978], ["Si", 0.339, 0.6679, 0.9982], ["Si", 0.3345, 0.1635, 0.999], ["Si", 0.5037, 0.4947, 0.9988], ["Si", 0.6706, 0.8323, 0.0018], ["Si", 0.5027, 0.9987, 0.999], ["Si", 0.6662, 0.3315, 0.9991], ["Si", 0.8332, 0.6657, 0.0009], ["Si", 0.8359, 0.1648, 0.9994], ["C", 0.1712, 0.6665, 0.0141], ["C", 0.3336, 0.9967, 0.0134], ["C", 0.1679, 0.1665, 0.0133], ["C", 0.3348, 0.4968, 0.0119], ["C", 0.5029, 0.8327, 0.0141], ["C", 0.5007, 0.33, 0.0139], ["C", 0.6661, 0.6627, 0.0145], ["C", 0.837, 0.0004, 0.0146], ["C", 0.6698, 0.167, 0.0131], ["C", 0.8329, 0.4987, 0.0141], ["C", 0.0008, 0.8332, 0.0138], ["C", 0.0017, 0.3325, 0.0133], ["Si", 0.1682, 0.6671, 0.0562], ["Si", 0.3333, 0.9993, 0.0558], ["Si", 0.1669, 0.167, 0.0558], ["Si", 0.3334, 0.4991, 0.0553], ["Si", 0.5, 0.8331, 0.0562], ["Si", 0.5, 0.3327, 0.0561], ["Si", 0.6661, 0.6655, 0.0566], ["Si", 0.8342, 0.0005, 0.0565], ["Si", 0.6673, 0.1669, 0.0558], ["Si", 0.8328, 0.4995, 0.0564], ["Si", 0.0003, 0.8337, 0.0562], ["Si", 0.0006, 0.333, 0.056], ["C", 0.1667, 0.5, 0.0703], ["C", 0.3333, 0.8333, 0.0703], ["C", 0.1667, 1.0, 0.0703], ["C", 0.3333, 0.3333, 0.0703], ["C", 0.5, 0.6667, 0.0703], ["C", 0.5, 0.1667, 0.0703], ["C", 0.6667, 0.5, 0.0703], ["C", 0.8333, 0.8333, 0.0703], ["C", 0.6667, 1.0, 0.0703], ["C", 0.8333, 0.3333, 0.0703], ["C", 0.0, 0.6667, 0.0703], ["C", 0.0, 0.1667, 0.0703], ["Si", 0.1667, 0.5, 0.1127], ["Si", 0.3333, 0.8333, 0.1127], ["Si", 0.1667, 1.0, 0.1127], ["Si", 0.3333, 0.3333, 0.1127], ["Si", 0.5, 0.6667, 0.1127], ["Si", 0.5, 0.1667, 0.1127], ["Si", 0.6667, 0.5, 0.1127], ["Si", 0.8333, 0.8333, 0.1127], ["Si", 0.6667, 1.0, 0.1127], ["Si", 0.8333, 0.3333, 0.1127], ["Si", 0.0, 0.6667, 0.1127], ["Si", 0.0, 0.1667, 0.1127], ["C", 0.1667, 0.6667, 0.1269], ["C", 0.3333, 0.0, 0.1269], ["C", 0.1667, 0.1667, 0.1269], ["C", 0.3333, 0.5, 0.1269], ["C", 0.5, 0.8333, 0.1269], ["C", 0.5, 0.3333, 0.1269], ["C", 0.6667, 0.6667, 0.1269], ["C", 0.8333, 0.0, 0.1269], ["C", 0.6667, 0.1667, 0.1269], ["C", 0.8333, 0.5, 0.1269], ["C", 0.0, 0.8333, 0.1269], ["C", 0.0, 0.3333, 0.1269], ["Si", 0.1667, 0.6667, 0.1691], ["Si", 0.3333, 0.0, 0.1691], ["Si", 0.1667, 0.1667, 0.1691], ["Si", 0.3333, 0.5, 0.1691], ["Si", 0.5, 0.8333, 0.1691], ["Si", 0.5, 0.3333, 0.1691], ["Si", 0.6667, 0.6667, 0.1691], ["Si", 0.8333, 0.0, 0.1691], ["Si", 0.6667, 0.1667, 0.1691], ["Si", 0.8333, 0.5, 0.1691], ["Si", 0.0, 0.8333, 0.1691], ["Si", 0.0, 0.3333, 0.1691], ["C", 1.0, 0.5, 0.1831], ["C", 0.1667, 0.8333, 0.1831], ["C", 0.0, 0.0, 0.1831], ["C", 0.1667, 0.3333, 0.1831], ["C", 0.3333, 0.6667, 0.1831], ["C", 0.3333, 0.1667, 0.1831], ["C", 0.5, 0.5, 0.1831], ["C", 0.6667, 0.8333, 0.1831], ["C", 0.5, 1.0, 0.1831], ["C", 0.6667, 0.3333, 0.1831], ["C", 0.8333, 0.6667, 0.1831], ["C", 0.8333, 0.1667, 0.1831], ["Si", 1.0, 0.5, 0.2255], ["Si", 0.1667, 0.8333, 0.2255], ["Si", 0.0, 0.0, 0.2255], ["Si", 0.1667, 0.3333, 0.2255], ["Si", 0.3333, 0.6667, 0.2255], ["Si", 0.3333, 0.1667, 0.2255], ["Si", 0.5, 0.5, 0.2255], ["Si", 0.6667, 0.8333, 0.2255], ["Si", 0.5, 1.0, 0.2255], ["Si", 0.6667, 0.3333, 0.2255], ["Si", 0.8333, 0.6667, 0.2255], ["Si", 0.8333, 0.1667, 0.2255], ["C", 0.1667, 0.6667, 0.2396], ["C", 0.3333, 0.0, 0.2396], ["C", 0.1667, 0.1667, 0.2396], ["C", 0.3333, 0.5, 0.2396], ["C", 0.5, 0.8333, 0.2396], ["C", 0.5, 0.3333, 0.2396], ["C", 0.6667, 0.6667, 0.2396], ["C", 0.8333, 0.0, 0.2396], ["C", 0.6667, 0.1667, 0.2396], ["C", 0.8333, 0.5, 0.2396], ["C", 0.0, 0.8333, 0.2396], ["C", 0.0, 0.3333, 0.2396], ["H", 0.1667, 0.6667, 0.2636], ["H", 0.3333, 0.0, 0.2636], ["H", 0.1667, 0.1667, 0.2636], ["H", 0.3333, 0.5, 0.2636], ["H", 0.5, 0.8333, 0.2636], ["H", 0.5, 0.3333, 0.2636], ["H", 0.6667, 0.6667, 0.2636], ["H", 0.8333, 0.0, 0.2636], ["H", 0.6667, 0.1667, 0.2636], ["H", 0.8333, 0.5, 0.2636], ["H", 0.0, 0.8333, 0.2636], ["H", 0.0, 0.3333, 0.2636], ["O", 0.6524, 0.0918, 0.8871], ["Ta", 0.186, 0.6762, 0.6776], ["O", 0.4051, 0.405, 0.8381], ["O", 0.8293, 0.966, 0.9163], ["O", 0.4038, 0.8962, 0.7576], ["O", 0.5748, 0.7175, 0.9181], ["O", 0.2613, 0.4496, 0.8846], ["Dy", 0.3532, 0.3335, 0.6838], ["O", 0.4989, 0.0088, 0.6467], ["O", 0.8302, 0.668, 0.9638], ["O", 0.0411, 0.6794, 0.6998], ["O", 0.7238, 0.0115, 0.7699], ["O", 0.1353, 0.1801, 0.6997], ["O", 0.7819, 0.2711, 0.8413], ["Ta", 0.5521, 0.9445, 0.6808], ["O", 0.4524, 0.7303, 0.8164], ["O", 0.257, 0.5925, 0.7068], ["Ta", 0.9863, 0.1519, 0.9327], ["Ta", 0.8013, 0.3011, 0.8855], ["O", 0.3737, 0.9717, 0.9069], ["O", 0.1532, 0.32, 0.9599], ["O", 0.4222, 0.3507, 0.9084], ["Dy", 0.3593, 0.5113, 0.9328], ["O", 0.0012, 0.0094, 0.6527], ["O", 0.5196, 0.5093, 0.7111], ["Dy", 0.2676, 0.7985, 0.8], ["O", 0.2787, 0.8483, 0.8492], ["O", 0.7556, 0.7055, 0.78], ["O", 0.1779, 0.2728, 0.7876], ["O", 0.5141, 0.4868, 0.9616], ["O", 0.657, 0.3359, 0.9623], ["O", 0.7034, 0.5887, 0.9115], ["O", 0.6865, 0.3459, 0.6523], ["O", 0.702, 0.7105, 0.8434], ["O", 0.6345, 0.1078, 0.7035], ["Dy", 0.5168, 0.2879, 0.8162], ["O", 0.8589, 0.0358, 0.7103], ["O", 0.5121, 0.9988, 0.9634], ["O", 0.7629, 0.4901, 0.8222], ["O", 0.9888, 0.0026, 0.7659], ["Dy", 0.202, 0.0004, 0.9308], ["O", 0.1415, 0.1672, 0.8438], ["O", 0.9699, 0.7969, 0.9178], ["O", 0.9847, 0.8935, 0.82], ["Ta", 0.8177, 0.9329, 0.7454], ["Ta", 0.3826, 0.7229, 0.7373], ["O", 0.6198, 0.2998, 0.8923], ["Ta", 0.6109, 0.4034, 0.9261], ["Ta", 0.6028, 0.8167, 0.843], ["O", 0.1565, 0.5415, 0.8229], ["Dy", 0.1712, 0.9932, 0.6832], ["O", 0.6194, 0.2105, 0.781], ["O", 0.961, 0.3372, 0.699], ["O", 0.18, 0.8338, 0.6503], ["O", 0.8532, 0.1582, 0.9628], ["Ta", 0.9481, 0.4659, 0.8219], ["O", 0.3517, 0.6695, 0.962], ["O", 0.0278, 0.5273, 0.651], ["Dy", 0.4966, 0.1197, 0.7381], ["O", 0.8457, 0.458, 0.9167], ["O", 0.319, 0.1605, 0.6505], ["O", 0.01, 0.6653, 0.8062], ["O", 0.0073, 0.0091, 0.962], ["O", 0.6486, 0.8582, 0.6514], ["O", 0.3353, 0.6848, 0.649], ["O", 0.8216, 0.6625, 0.6534], ["O", 0.3305, 0.157, 0.963], ["O", 0.1515, 0.661, 0.9121], ["O", 0.9337, 0.2569, 0.9053], ["O", 0.2448, 0.6241, 0.7682], ["Dy", 0.5674, 0.9221, 0.9255], ["O", 0.5639, 0.8094, 0.7089], ["O", 0.1449, 0.8146, 0.9629], ["O", 0.6915, 0.8344, 0.9656], ["O", 0.2881, 0.078, 0.7968], ["O", 0.4899, 0.6472, 0.7569], ["Ta", 0.4386, 0.0171, 0.8673], ["O", 0.7687, 0.7495, 0.7262], ["Ta", 0.7215, 0.1357, 0.8024], ["Ta", 0.1246, 0.0926, 0.803], ["O", 0.1543, 0.3263, 0.6519], ["O", 0.9719, 0.4858, 0.8648], ["O", 0.3847, 0.1605, 0.8602], ["O", 0.7444, 0.9933, 0.8287], ["O", 0.8391, 0.1601, 0.65], ["Ta", 0.9851, 0.1979, 0.6809], ["O", 0.9044, 0.3107, 0.7941], ["O", 0.0032, 0.5177, 0.9653], ["O", 0.1384, 0.1568, 0.9077], ["O", 0.3583, 0.1504, 0.7103], ["Ta", 0.9986, 0.6391, 0.9342], ["O", 0.3565, 0.8644, 0.6976], ["O", 0.5087, 0.4222, 0.7777], ["O", 0.4961, 0.5085, 0.6511], ["Dy", 0.6617, 0.6918, 0.6793], ["Ta", 0.6287, 0.5491, 0.7467], ["Ta", 0.7681, 0.7729, 0.9323], ["O", 0.5346, 0.0536, 0.8268], ["Dy", 0.2222, 0.6289, 0.8695], ["O", 0.4863, 0.8201, 0.8746], ["Ta", 0.8399, 0.701, 0.8152], ["Dy", 0.3351, 0.4983, 0.7939], ["O", 0.7188, 0.4516, 0.7316], ["Ta", 0.2914, 0.2947, 0.871], ["Dy", 0.8402, 0.4524, 0.688]]}, "structure_after_r2scan": {"lattice_angstrom": [[9.228, 5.328, 0.0], [-9.228, 5.328, 0.0], [0.0, 0.0, 44.664]], "sites_fractional": [["Si", 0.0028, 0.5045, 0.6133], ["Si", 0.1677, 0.834, 0.613], ["Si", 0.9986, 0.0019, 0.6153], ["Si", 0.1636, 0.3333, 0.6143], ["Si", 0.3343, 0.6709, 0.6126], ["Si", 0.3299, 0.1667, 0.6136], ["Si", 0.4984, 0.5016, 0.6144], ["Si", 0.6628, 0.8399, 0.6138], ["Si", 0.4984, 0.004, 0.6104], ["Si", 0.6689, 0.3361, 0.616], ["Si", 0.8317, 0.6672, 0.6165], ["Si", 0.8318, 0.1665, 0.613], ["C", 0.1672, 0.6687, 0.5988], ["C", 0.3306, 0.0017, 0.5987], ["C", 0.1641, 0.1679, 0.5998], ["C", 0.3314, 0.5008, 0.6004], ["C", 0.4989, 0.8362, 0.5983], ["C", 0.5002, 0.3346, 0.601], ["C", 0.6659, 0.6708, 0.6013], ["C", 0.8325, 0.0004, 0.5998], ["C", 0.6676, 0.1704, 0.5994], ["C", 0.8343, 0.5031, 0.6008], ["C", 0.9989, 0.8343, 0.6014], ["C", 0.999, 0.3355, 0.6001], ["Si", 0.1665, 0.6669, 0.5569], ["Si", 0.3323, 0.0002, 0.5568], ["Si", 0.1659, 0.1668, 0.5575], ["Si", 0.3327, 0.4995, 0.5576], ["Si", 0.5, 0.8334, 0.5566], ["Si", 0.5002, 0.3334, 0.558], ["Si", 0.6669, 0.6676, 0.558], ["Si", 0.8332, 0.9995, 0.5574], ["Si", 0.6673, 0.1681, 0.5572], ["Si", 0.8334, 0.5007, 0.558], ["Si", 0.9994, 0.8332, 0.5581], ["Si", 0.9998, 0.3337, 0.5574], ["C", 0.1667, 0.5, 0.5432], ["C", 0.3333, 0.8333, 0.5432], ["C", 0.1667, 1.0, 0.5432], ["C", 0.3333, 0.3333, 0.5432], ["C", 0.5, 0.6667, 0.5432], ["C", 0.5, 0.1667, 0.5432], ["C", 0.6667, 0.5, 0.5432], ["C", 0.8333, 0.8333, 0.5432], ["C", 0.6667, 1.0, 0.5432], ["C", 0.8333, 0.3333, 0.5432], ["C", 0.0, 0.6667, 0.5432], ["C", 0.0, 0.1667, 0.5432], ["Si", 0.1667, 0.5, 0.5008], ["Si", 0.3333, 0.8333, 0.5008], ["Si", 0.1667, 1.0, 0.5008], ["Si", 0.3333, 0.3333, 0.5008], ["Si", 0.5, 0.6667, 0.5008], ["Si", 0.5, 0.1667, 0.5008], ["Si", 0.6667, 0.5, 0.5008], ["Si", 0.8333, 0.8333, 0.5008], ["Si", 0.6667, 1.0, 0.5008], ["Si", 0.8333, 0.3333, 0.5008], ["Si", 0.0, 0.6667, 0.5008], ["Si", 0.0, 0.1667, 0.5008], ["C", 0.1667, 0.6667, 0.4867], ["C", 0.3333, 0.0, 0.4867], ["C", 0.1667, 0.1667, 0.4867], ["C", 0.3333, 0.5, 0.4867], ["C", 0.5, 0.8333, 0.4867], ["C", 0.5, 0.3333, 0.4867], ["C", 0.6667, 0.6667, 0.4867], ["C", 0.8333, 0.0, 0.4867], ["C", 0.6667, 0.1667, 0.4867], ["C", 0.8333, 0.5, 0.4867], ["C", 0.0, 0.8333, 0.4867], ["C", 0.0, 0.3333, 0.4867], ["Si", 0.1667, 0.6667, 0.4444], ["Si", 0.3333, 0.0, 0.4444], ["Si", 0.1667, 0.1667, 0.4444], ["Si", 0.3333, 0.5, 0.4444], ["Si", 0.5, 0.8333, 0.4444], ["Si", 0.5, 0.3333, 0.4444], ["Si", 0.6667, 0.6667, 0.4444], ["Si", 0.8333, 0.0, 0.4444], ["Si", 0.6667, 0.1667, 0.4444], ["Si", 0.8333, 0.5, 0.4444], ["Si", 0.0, 0.8333, 0.4444], ["Si", 0.0, 0.3333, 0.4444], ["C", 1.0, 0.5, 0.4305], ["C", 0.1667, 0.8333, 0.4305], ["C", 0.0, 0.0, 0.4305], ["C", 0.1667, 0.3333, 0.4305], ["C", 0.3333, 0.6667, 0.4305], ["C", 0.3333, 0.1667, 0.4305], ["C", 0.5, 0.5, 0.4305], ["C", 0.6667, 0.8333, 0.4305], ["C", 0.5, 1.0, 0.4305], ["C", 0.6667, 0.3333, 0.4305], ["C", 0.8333, 0.6667, 0.4305], ["C", 0.8333, 0.1667, 0.4305], ["Si", 1.0, 0.5, 0.3881], ["Si", 0.1667, 0.8333, 0.3881], ["Si", 0.0, 0.0, 0.3881], ["Si", 0.1667, 0.3333, 0.3881], ["Si", 0.3333, 0.6667, 0.3881], ["Si", 0.3333, 0.1667, 0.3881], ["Si", 0.5, 0.5, 0.3881], ["Si", 0.6667, 0.8333, 0.3881], ["Si", 0.5, 1.0, 0.3881], ["Si", 0.6667, 0.3333, 0.3881], ["Si", 0.8333, 0.6667, 0.3881], ["Si", 0.8333, 0.1667, 0.3881], ["C", 0.1667, 0.6667, 0.3739], ["C", 0.3333, 0.0, 0.3739], ["C", 0.1667, 0.1667, 0.3739], ["C", 0.3333, 0.5, 0.3739], ["C", 0.5, 0.8333, 0.3739], ["C", 0.5, 0.3333, 0.3739], ["C", 0.6667, 0.6667, 0.3739], ["C", 0.8333, 0.0, 0.3739], ["C", 0.6667, 0.1667, 0.3739], ["C", 0.8333, 0.5, 0.3739], ["C", 0.0, 0.8333, 0.3739], ["C", 0.0, 0.3333, 0.3739], ["H", 0.1667, 0.6667, 0.35], ["H", 0.3333, 0.0, 0.35], ["H", 0.1667, 0.1667, 0.35], ["H", 0.3333, 0.5, 0.35], ["H", 0.5, 0.8333, 0.35], ["H", 0.5, 0.3333, 0.35], ["H", 0.6667, 0.6667, 0.35], ["H", 0.8333, 0.0, 0.35], ["H", 0.6667, 0.1667, 0.35], ["H", 0.8333, 0.5, 0.35], ["H", 0.0, 0.8333, 0.35], ["H", 0.0, 0.3333, 0.35], ["Si", 0.0009, 0.5002, 0.0012], ["Si", 0.1645, 0.8277, 0.9996], ["Si", 0.0015, 0.9993, 0.0001], ["Si", 0.1638, 0.3287, 0.9981], ["Si", 0.338, 0.6672, 0.9979], ["Si", 0.3335, 0.1625, 0.9989], ["Si", 0.5024, 0.4937, 0.999], ["Si", 0.669, 0.831, 0.0018], ["Si", 0.5015, 0.9977, 0.9991], ["Si", 0.665, 0.3304, 0.9995], ["Si", 0.8319, 0.6647, 0.0012], ["Si", 0.8339, 0.1634, 0.9999], ["C", 0.1702, 0.6654, 0.0138], ["C", 0.3323, 0.9957, 0.0132], ["C", 0.1674, 0.1658, 0.0133], ["C", 0.3336, 0.4961, 0.0116], ["C", 0.5018, 0.8316, 0.0139], ["C", 0.4994, 0.329, 0.0139], ["C", 0.665, 0.6621, 0.0144], ["C", 0.8352, 0.9987, 0.0145], ["C", 0.6683, 0.166, 0.0132], ["C", 0.832, 0.4978, 0.0141], ["C", 0.9998, 0.8319, 0.0139], ["C", 0.0003, 0.3319, 0.0133], ["Si", 0.1681, 0.667, 0.0561], ["Si", 0.3329, 0.9989, 0.0557], ["Si", 0.1669, 0.1668, 0.0559], ["Si", 0.3331, 0.4989, 0.0553], ["Si", 0.4998, 0.8328, 0.0561], ["Si", 0.4996, 0.3324, 0.0561], ["Si", 0.6658, 0.6653, 0.0566], ["Si", 0.8338, 0.0, 0.0566], ["Si", 0.667, 0.1667, 0.0559], ["Si", 0.8326, 0.4993, 0.0564], ["Si", 0.0001, 0.8335, 0.0563], ["Si", 0.0002, 0.3329, 0.056], ["C", 0.1667, 0.5, 0.0703], ["C", 0.3333, 0.8333, 0.0703], ["C", 0.1667, 1.0, 0.0703], ["C", 0.3333, 0.3333, 0.0703], ["C", 0.5, 0.6667, 0.0703], ["C", 0.5, 0.1667, 0.0703], ["C", 0.6667, 0.5, 0.0703], ["C", 0.8333, 0.8333, 0.0703], ["C", 0.6667, 1.0, 0.0703], ["C", 0.8333, 0.3333, 0.0703], ["C", 0.0, 0.6667, 0.0703], ["C", 0.0, 0.1667, 0.0703], ["Si", 0.1667, 0.5, 0.1127], ["Si", 0.3333, 0.8333, 0.1127], ["Si", 0.1667, 1.0, 0.1127], ["Si", 0.3333, 0.3333, 0.1127], ["Si", 0.5, 0.6667, 0.1127], ["Si", 0.5, 0.1667, 0.1127], ["Si", 0.6667, 0.5, 0.1127], ["Si", 0.8333, 0.8333, 0.1127], ["Si", 0.6667, 1.0, 0.1127], ["Si", 0.8333, 0.3333, 0.1127], ["Si", 0.0, 0.6667, 0.1127], ["Si", 0.0, 0.1667, 0.1127], ["C", 0.1667, 0.6667, 0.1269], ["C", 0.3333, 0.0, 0.1269], ["C", 0.1667, 0.1667, 0.1269], ["C", 0.3333, 0.5, 0.1269], ["C", 0.5, 0.8333, 0.1269], ["C", 0.5, 0.3333, 0.1269], ["C", 0.6667, 0.6667, 0.1269], ["C", 0.8333, 0.0, 0.1269], ["C", 0.6667, 0.1667, 0.1269], ["C", 0.8333, 0.5, 0.1269], ["C", 0.0, 0.8333, 0.1269], ["C", 0.0, 0.3333, 0.1269], ["Si", 0.1667, 0.6667, 0.1691], ["Si", 0.3333, 0.0, 0.1691], ["Si", 0.1667, 0.1667, 0.1691], ["Si", 0.3333, 0.5, 0.1691], ["Si", 0.5, 0.8333, 0.1691], ["Si", 0.5, 0.3333, 0.1691], ["Si", 0.6667, 0.6667, 0.1691], ["Si", 0.8333, 0.0, 0.1691], ["Si", 0.6667, 0.1667, 0.1691], ["Si", 0.8333, 0.5, 0.1691], ["Si", 0.0, 0.8333, 0.1691], ["Si", 0.0, 0.3333, 0.1691], ["C", 1.0, 0.5, 0.1831], ["C", 0.1667, 0.8333, 0.1831], ["C", 0.0, 0.0, 0.1831], ["C", 0.1667, 0.3333, 0.1831], ["C", 0.3333, 0.6667, 0.1831], ["C", 0.3333, 0.1667, 0.1831], ["C", 0.5, 0.5, 0.1831], ["C", 0.6667, 0.8333, 0.1831], ["C", 0.5, 1.0, 0.1831], ["C", 0.6667, 0.3333, 0.1831], ["C", 0.8333, 0.6667, 0.1831], ["C", 0.8333, 0.1667, 0.1831], ["Si", 1.0, 0.5, 0.2255], ["Si", 0.1667, 0.8333, 0.2255], ["Si", 0.0, 0.0, 0.2255], ["Si", 0.1667, 0.3333, 0.2255], ["Si", 0.3333, 0.6667, 0.2255], ["Si", 0.3333, 0.1667, 0.2255], ["Si", 0.5, 0.5, 0.2255], ["Si", 0.6667, 0.8333, 0.2255], ["Si", 0.5, 1.0, 0.2255], ["Si", 0.6667, 0.3333, 0.2255], ["Si", 0.8333, 0.6667, 0.2255], ["Si", 0.8333, 0.1667, 0.2255], ["C", 0.1667, 0.6667, 0.2396], ["C", 0.3333, 0.0, 0.2396], ["C", 0.1667, 0.1667, 0.2396], ["C", 0.3333, 0.5, 0.2396], ["C", 0.5, 0.8333, 0.2396], ["C", 0.5, 0.3333, 0.2396], ["C", 0.6667, 0.6667, 0.2396], ["C", 0.8333, 0.0, 0.2396], ["C", 0.6667, 0.1667, 0.2396], ["C", 0.8333, 0.5, 0.2396], ["C", 0.0, 0.8333, 0.2396], ["C", 0.0, 0.3333, 0.2396], ["H", 0.1667, 0.6667, 0.2636], ["H", 0.3333, 0.0, 0.2636], ["H", 0.1667, 0.1667, 0.2636], ["H", 0.3333, 0.5, 0.2636], ["H", 0.5, 0.8333, 0.2636], ["H", 0.5, 0.3333, 0.2636], ["H", 0.6667, 0.6667, 0.2636], ["H", 0.8333, 0.0, 0.2636], ["H", 0.6667, 0.1667, 0.2636], ["H", 0.8333, 0.5, 0.2636], ["H", 0.0, 0.8333, 0.2636], ["H", 0.0, 0.3333, 0.2636], ["O", 0.6443, 0.0813, 0.8875], ["Ta", 0.1808, 0.6721, 0.6772], ["O", 0.3886, 0.388, 0.8377], ["O", 0.8263, 0.9621, 0.9169], ["O", 0.3817, 0.8737, 0.7582], ["O", 0.5723, 0.7117, 0.9168], ["O", 0.2568, 0.4441, 0.8849], ["Dy", 0.3513, 0.3272, 0.6835], ["O", 0.4986, 0.0072, 0.6468], ["O", 0.8282, 0.6658, 0.9639], ["O", 0.0351, 0.6691, 0.7001], ["O", 0.7065, 0.0047, 0.7683], ["O", 0.1334, 0.1762, 0.6996], ["O", 0.7958, 0.2521, 0.8421], ["Ta", 0.5444, 0.935, 0.6804], ["O", 0.4332, 0.7045, 0.8187], ["O", 0.2534, 0.587, 0.7061], ["Ta", 0.9824, 0.147, 0.9341], ["Ta", 0.7969, 0.291, 0.8859], ["O", 0.3671, 0.962, 0.9077], ["O", 0.1505, 0.3173, 0.96], ["O", 0.4177, 0.3452, 0.9081], ["Dy", 0.3563, 0.5062, 0.9331], ["O", 0.0003, 0.0088, 0.6523], ["O", 0.5112, 0.5035, 0.7111], ["Dy", 0.2431, 0.7651, 0.8], ["O", 0.2774, 0.8412, 0.8482], ["O", 0.7397, 0.6738, 0.7818], ["O", 0.1541, 0.2586, 0.7885], ["O", 0.5115, 0.4853, 0.9617], ["O", 0.656, 0.3339, 0.9625], ["O", 0.6988, 0.5799, 0.9122], ["O", 0.6836, 0.3429, 0.6522], ["O", 0.6906, 0.6934, 0.8452], ["O", 0.6284, 0.0976, 0.7034], ["Dy", 0.4918, 0.2658, 0.8156], ["O", 0.8538, 0.0261, 0.7082], ["O", 0.5106, 0.9982, 0.9634], ["O", 0.7503, 0.468, 0.8233], ["O", 0.9675, 0.9909, 0.7662], ["Dy", 0.1996, 0.997, 0.9311], ["O", 0.1243, 0.1538, 0.8451], ["O", 0.9634, 0.7936, 0.9177], ["O", 0.9661, 0.878, 0.8195], ["Ta", 0.8028, 0.9278, 0.7439], ["Ta", 0.3742, 0.7079, 0.7378], ["O", 0.6151, 0.2913, 0.8919], ["Ta", 0.6053, 0.3943, 0.9262], ["Ta", 0.5864, 0.7949, 0.8446], ["O", 0.1453, 0.531, 0.8226], ["Dy", 0.1668, 0.9905, 0.6824], ["O", 0.6, 0.1935, 0.7797], ["O", 0.9587, 0.3303, 0.6989], ["O", 0.1764, 0.83, 0.6503], ["O", 0.8495, 0.1545, 0.9632], ["Ta", 0.9357, 0.4499, 0.8224], ["O", 0.3518, 0.6687, 0.9614], ["O", 0.0252, 0.5234, 0.6508], ["Dy", 0.4819, 0.0957, 0.7373], ["O", 0.841, 0.4519, 0.9166], ["O", 0.3152, 0.156, 0.6502], ["O", 0.9974, 0.6513, 0.8071], ["O", 0.0064, 0.0074, 0.9624], ["O", 0.6462, 0.8516, 0.6515], ["O", 0.3355, 0.6857, 0.6492], ["O", 0.8206, 0.6617, 0.6534], ["O", 0.3295, 0.1562, 0.9627], ["O", 0.1415, 0.6581, 0.9111], ["O", 0.9284, 0.2505, 0.9062], ["O", 0.2332, 0.5997, 0.7675], ["Dy", 0.5614, 0.9138, 0.9263], ["O", 0.5577, 0.8026, 0.7098], ["O", 0.1415, 0.8126, 0.9626], ["O", 0.6854, 0.8294, 0.9652], ["O", 0.2715, 0.073, 0.7982], ["O", 0.4846, 0.6377, 0.7579], ["Ta", 0.4308, 0.0091, 0.8683], ["O", 0.7582, 0.7416, 0.7277], ["Ta", 0.7076, 0.128, 0.8019], ["Ta", 0.1049, 0.0807, 0.8044], ["O", 0.1533, 0.3237, 0.6517], ["O", 0.9633, 0.4763, 0.8652], ["O", 0.3662, 0.1462, 0.8621], ["O", 0.7107, 0.9673, 0.8265], ["O", 0.8389, 0.1595, 0.6496], ["Ta", 0.9846, 0.1936, 0.6801], ["O", 0.8858, 0.3025, 0.7922], ["O", 0.001, 0.5152, 0.965], ["O", 0.1342, 0.153, 0.908], ["O", 0.3543, 0.1435, 0.7097], ["Ta", 0.991, 0.634, 0.9344], ["O", 0.3507, 0.8604, 0.6976], ["O", 0.49, 0.4021, 0.7763], ["O", 0.4952, 0.5051, 0.6511], ["Dy", 0.6592, 0.6853, 0.6795], ["Ta", 0.6182, 0.536, 0.747], ["Ta", 0.764, 0.7675, 0.9323], ["O", 0.5355, 0.0748, 0.8288], ["Dy", 0.215, 0.6196, 0.8694], ["O", 0.4739, 0.812, 0.8754], ["Ta", 0.8261, 0.6813, 0.817], ["Dy", 0.3254, 0.4802, 0.7938], ["O", 0.7151, 0.4486, 0.7306], ["Ta", 0.2799, 0.2824, 0.872], ["Dy", 0.8367, 0.4434, 0.688]]}, "definitions": "The barrier for holes is the channel's valence edge less the insulator's, and that for electrons is the insulator's conduction edge less the channel's. By our own rule, the glass's valence edge passes over one filled level for every 20 anions, which in oxides usually puts it 0.2 to 0.7 eV under the highest, and with nitrogen can put it further. Its conduction edge passes over up to as many empty levels that are spread over fewer than ten atoms.", "run_times": ["r²SCAN and HSE06 on the channel's crystal in our DFT code (8 atoms): 8 s on 16 vCPUs (Intel Xeon).", "melt, quench and vibrations of the glass with PET-MAD, 6 runs (93 atoms): 1,343 to 2,155 s each on 4 vCPUs (AMD EPYC).", "r²SCAN relaxation of the glass in our DFT code, 6 runs (93 atoms): 147 to 464 s each on 16 vCPUs (AMD EPYC, Intel Xeon).", "levels of the glass in our DFT code, once with HSE06 and twice with dielectric-dependent PBE0, 6 runs (93 atoms): 203 to 456 s each on 16 vCPUs (AMD EPYC, Intel Xeon).", "melt and quench of the insulator on the channel with PET-MAD, 10 runs (273 atoms): 717 to 4,980 s each on 16 vCPUs (AMD EPYC, Intel Xeon).", "r²SCAN relaxation of the stack in our DFT code, 10 runs (369 atoms): 202 to 320 s each on 16 vCPUs (AMD EPYC)."]}